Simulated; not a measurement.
{"step": "SiH2I2* → SiHI2* + H*", "covered_by": "CH2CHCH2*, 4 in the cell, or 3.4 a nm²", "face": "CoSi(100)", "about": "Part of a network of reactions for the thermal atomic layer deposition of CoSi on itself. The slab was cut from the crystal at rev-vdW-DF2's lattice (a = 4.419 Å), and is 7.5 Å thick, with its lowest 50% of atoms held and Co and Si outermost. In rev-vdW-DF2 it had the lowest surface energy, by only 1 to 3%, of 29 endings of 6 low-index faces that aren't polar, each in its smallest cell, at chemical potentials midway between those of the film's equilibria with its two neighbouring solids. In rev-vdW-DF2's tests of this slab with Cl, CO and an adatom, a finer k-mesh than the energies' moved an energy of adsorption by up to 0.008 eV (0.5%), a wider cell (where the site was the same) by 0.005 eV (0.3%), and more held layers by 0.01 eV (0.7%), where the percentages are of those energies' mean size. The clean slab has no moment in rev-vdW-DF2, but r²SCAN+rVV10 has a magnetic state that is 20 meV an atom lower, which isn't used.", "method": "Plane-wave PAW DFT in our DFT code. rev-vdW-DF2 made the structures and vibrations, from starts that learned potentials proposed, and r²SCAN+rVV10, optB88-vdW and RPBE are single points on those structures. optB88-vdW is close kin to rev-vdW-DF2, so their agreement shows little. RPBE has no dispersion, so it binds large fragments too weakly, to the slab and to each other. A star marks what is adsorbed. Energies are electronic, with no zero-point energy unless they say so. PET-MAD ran with D3 dispersion. The slab is Co48Si48, with its lowest 48 atoms held, in a cell of 1.17 nm² by 25 Å, with a dipole correction. Its k-mesh is 2×2 shifted for structures and 3×3 for energies, which are extrapolated from a Gaussian smearing of 0.2 eV. Each energy had a search for lower electronic states. rev-vdW-DF2's also tested for a magnet, and the other methods have spin only where it found one. In a bond or a structure the slab's atoms are marked (s) and the layer's (l), and z is from the slab's highest atom under the layer alone. Atoms count as bonded within 1.22 times the sum of their covalent radii plus 0.1 Å, and hollows of different stacking aren't told apart. Wavenumbers are with the slab held still, so by the reduced mass the stretch of a bond to one of its atoms is too low, by up to about half where that atom is much the lighter. The layer is held still too, so the stretch of a heavy atom's bond to one of its light atoms can be several times too low. The layer's copies are spectators, and whatever the equation names is added to them. Every structure has that same count, which stay whole on the slab but are arranged anew, and its energy is taken against the layer alone, as its own search arranged it, which needn't be the lowest way. What is added can squeeze the spectators into the rest of a small cell, which can cost more than on a wide face at this coverage. Only a metal atom that is added, bare or in a complex, may bond to spectators, and not if one of its ligands is their like. Any other bond to one counts as another species, and so as another step. Whether such a layer would form, or last at a process's temperature, isn't tested here. Each reactant and product is at its lowest found, in a cell of its own with the whole layer. But SiH2I2* was sought by landing the free molecule, so a lower form may lie behind a barrier. A path may pass through such a form, and the values still count from the given one.", "the_layer_alone_in_rev-vdW-DF2": {"copies_by_their_bonds": {"C to 1 Co (×2); C to 1 Si": 4}}, "search": "The learned potential PET-MAD began 18 scans and 40 guesses with the bonds half made, tried tops in 64 further arrangements of the spectators, and refined the lowest. DFT tried 3 of its lowest paths, and a lower one may exist. Moves between sites, of the spectators too, are taken to be faster than the step.", "known_errors": ["Against 15 barriers of small molecules on Ru, Rh, Ir and NiAl, derived from measurements (three are those of functionals that match molecular beams, one of them RPBE), the mean absolute error was 0.41 eV (46% of the mean size) in rev-vdW-DF2, 0.50 (55%) in r²SCAN+rVV10, 0.35 (39%) in optB88-vdW and 0.16 (18%) in RPBE. On average rev-vdW-DF2 put the 7 from the gas 0.56 eV (77%) too low, the 5 splittings on the surface 0.29 eV (31%) too low and the 3 recombinations 0.28 eV (22%) too high. In rev-vdW-DF2, 29 differences between them of over 0.2 eV (0.87 on average) were 58% off, and 86% had the right sign. So rev-vdW-DF2 missed our pass mark (0.2 eV and 25%, with differences under 50% off and 85% right in sign). RPBE met it. Trends between faces are barely tested. No measured case had a halogen, a precursor or a large ligand, or was on Mo or a silicide.", "That check is of clean faces. Among spectators only two values were checked, water's binding among O on Ru and CO's barrier to burning among O on Rh (with 0.44 of a layer, against the measured 0.5), and the mean absolute error was 0.18 eV (20% of the mean size) in rev-vdW-DF2, 0.33 (37%) in r²SCAN+rVV10, 0.18 (21%) in optB88-vdW and 0.27 (30%) in RPBE. These are too few for a pass.", "A lower arrangement may exist. A fragment that is no step's reactant has seldom had such a start.", "Of 161 random states and tops on covered faces, a search twice as long from another seed found one lower by over 0.1 eV for 29 (18%), by 1.12 eV at most, and only a higher one for 25. It found one for 1 of the 2 that had none.", "In 14 random cases with no spin in the narrower cells, VASP's r²SCAN+rVV10 gave the saddles' heights over their two ends within 0.008 eV of this program's on average (1.0% of their mean size), and 0.04 eV at worst."], "outcome": "The top is a saddle that was converged on DFT's forces, with a negative curvature along its mode. DFT relaxations from its two sides gave the structures before and after it. Those could stop at 0.05 eV/Å, so either may be a shelf and no true minimum.", "top_above_the_reactants_eV": {"covered": {"rev-vdW-DF2": 0.01, "r²SCAN+rVV10": 0.09, "optB88-vdW": 0.02}, "clean": {"rev-vdW-DF2": 0.61, "r²SCAN+rVV10": 0.73, "optB88-vdW": 0.56, "RPBE": 0.61}}, "top_above_the_free_molecule_eV": {"covered": {"rev-vdW-DF2": -1.49, "r²SCAN+rVV10": -1.73, "optB88-vdW": -1.41, "RPBE": 0.48, "range": "2.21 eV, 173% of their mean size (0.32 eV without RPBE)", "signs": "differ, but only by RPBE's"}, "clean": {"rev-vdW-DF2": -1.89, "r²SCAN+rVV10": -2.0, "optB88-vdW": -1.84, "RPBE": -0.61}}, "top_above_the_products_eV": {"covered": {"rev-vdW-DF2": 0.14, "r²SCAN+rVV10": 0.14, "optB88-vdW": 0.14, "RPBE": 0.12, "range": "0.02 eV, 15% of their mean size (0.00 eV without RPBE)"}, "clean": {"rev-vdW-DF2": 0.84, "r²SCAN+rVV10": 1.01, "optB88-vdW": 0.65, "RPBE": 0.77}}, "reaction_energy_eV": {"covered": {"rev-vdW-DF2": -0.13, "r²SCAN+rVV10": -0.05, "optB88-vdW": -0.12, "signs": "agree"}, "clean": {"rev-vdW-DF2": -0.23, "r²SCAN+rVV10": -0.28, "optB88-vdW": -0.1, "RPBE": -0.15}}, "rise_of_the_top_from_the_clean_face_eV": {"rev-vdW-DF2": 0.41, "r²SCAN+rVV10": 0.27, "optB88-vdW": 0.42, "RPBE": 1.08, "range": "0.81 eV, 149% of their mean size (0.15 eV without RPBE)", "signs": "agree"}, "entrance": "PET-MAD pressed the molecule through the layer onto the slab and lifted it off in several ways, and DFT relaxed only the highest point of the lowest one or two, with the height of its centre held and springs that keep its bonds from stretching far, which can raise it. A point whose layer then moved by over 0.8 Å is passed over, so the easiest way in may be lower. It lay 5.8 Å from the slab, and at -0.19 eV against the free molecule in rev-vdW-DF2. So no clear barrier over the gas was seen, but the potential may hide one further in.", "rates": {"about": "By transition-state theory, at kT/h over the highest in free energy of the top and the two sides, with no tunnelling, diffusion or count of equivalent paths. Where two fragments meet, a constant is per site, and is to be multiplied by both coverages. The adsorbate's atoms vibrate harmonically on a rigid slab, with imaginary modes and those under 50 cm⁻¹ raised to that, which understates the entropy of what is loosely bound. They leave out the layer's own vibrations and the entropy of its arrangements.", "°C": [200, 300, 400], "forward": {"rev-vdW-DF2_zero_point_change_to_the_top_eV": -0.04, "rev-vdW-DF2_prefactor_over_the_top_at_300_°C_per_s": "1.1e+13", "log10_rate_constant_per_s": {"rev-vdW-DF2": [13.0, 13.1, 13.1], "r²SCAN+rVV10": [12.5, 12.7, 12.8], "optB88-vdW": [13.0, 13.1, 13.1], "RPBE": [13.0, 13.1, 13.1], "range": [0.5, 0.4, 0.3], "range_without_RPBE": [0.5, 0.4, 0.3]}}, "backward": {"rev-vdW-DF2_zero_point_change_to_the_top_eV": -0.02, "rev-vdW-DF2_prefactor_over_the_top_at_300_°C_per_s": "7.7e+12", "log10_rate_constant_per_s": {"rev-vdW-DF2": [11.2, 11.6, 11.8], "r²SCAN+rVV10": [11.6, 11.8, 12.0], "optB88-vdW": [11.3, 11.7, 11.9], "RPBE": [9.4, 10.1, 10.6], "range": [2.2, 1.7, 1.4], "range_without_RPBE": [0.4, 0.2, 0.2]}}, "from_the_gas": {"about": "Of an ideal gas that is trapped at every collision, and then either leaves or takes this step, on 15 sites a nm². It assumes a free way to where the path begins, which may be a ready hole in the layer, so the real chance may be orders of magnitude lower.", "collisions_per_site_and_s_at_10_Pa": [4800.0, 4400.0, 4000.0], "log10_chance_per_collision_if_the_way_in_is_free": {"rev-vdW-DF2": [0.0, 0.0, 0.0], "r²SCAN+rVV10": [0.0, 0.0, 0.0], "optB88-vdW": [0.0, 0.0, 0.0], "RPBE": [-12.2, -10.7, -9.7], "range": [12.2, 10.7, 9.7], "range_without_RPBE": [0.0, 0.0, 0.0]}}}, "in_rev-vdW-DF2": {"apart": {"SiH2I2*": "Si to 1 Co; H to 1 Co; I to 1 Co", "H*": "H to 2 Co", "SiHI2*": "I to 1 Co and 1 Si; Si to 1 Co and 1 Si"}, "along_the_path": {"before": {"eV_against_the_top_on_the_structures_mesh": -0.03, "parting_Si2–H3_Å": 1.86, "bonded": "Si to 1 Co and 1 Si; H to 1 Co; I to 1 Co and 1 Si"}, "top": {"eV_against_the_top_on_the_structures_mesh": 0.0, "parting_Si2–H3_Å": 2.17, "bonded": "Si to 1 Co and 1 Si; H to 1 Co; I to 1 Co and 1 Si"}, "after": {"eV_against_the_top_on_the_structures_mesh": -0.12, "parting_Si2–H3_Å": 2.69, "bonded": "Si to 1 Co and 1 Si; H to 2 Co; I to 1 Co and 1 Si"}}, "at_the_top": {"bonds_to_the_slab_Å": {"Si2–Co(s)": [2.2], "Si2–Si(s)": [2.87], "H3–Co(s)": [1.52], "I5–Co(s)": [2.6], "I5–Si(s)": [3.1]}, "own_bonds_Å": {"I1–Si2": 2.54, "Si2–H4": 1.49, "Si2–I5": 2.7}, "bader_charge_e": -0.22, "bader_charges_e": {"I1": -0.47, "Si2": 1.4, "H3": -0.2, "H4": -0.64, "I5": -0.3}, "work_function_eV": {"the_layer_alone": 4.07, "with_it": 4.57}, "wavenumbers_cm-1": "379i 24 52 61 74 98 106 239 252 358 457 629 718 1832 2168", "to_the_nearest_spectators_Å": ["H4–H(l) 1.78", "I1–H(l) 2.78", "I5–H(l) 2.80"], "structure_Å": "I1 0.00 0.00 4.10; Si2 0.19 1.21 1.88; H3 1.62 -0.07 0.87; H4 1.10 2.30 2.33; I5 -1.96 2.78 2.28; Si(s) -1.62 1.17 -0.35; Co(s) 0.53 0.34 -0.11; Co(s) -2.47 3.26 -0.23; H(l) 2.28 3.63 2.22; H(l) 1.38 -1.85 2.55; H(l) -3.97 4.73 2.33"}}, "notes": ["On the clean face, the Si–H distance is already 2.03 Å in the minimum before the saddle, which is past what counts as a bond. ", "Where a top lies below the reactants or the products, the barrier is only the rise to the higher of those.", "In RPBE the reactant lies above the free molecule at this structure, so barriers and rates from that state mean little there."], "doubts": ["Some of these results are doubtful; see the notes after them."], "notes_on_the_results": {"doubts": ["On PET-MAD 7 of 56 starts of SiH2I2* broke up, so it may split where it reaches the slab, as most of those starts put it in a ready hole in the layer. Its state is only the lowest that stayed whole.", "In rev-vdW-DF2 1 of 4 starts of SiH2I2* on the clean face didn't stay as they were. The lowest of those became SiHI2* + H*, 0.06 eV below the given state, which may be short-lived.", "On PET-MAD 35 of 112 starts of SiH2I2* on the clean face broke up, so it may split as it lands. Its state is only the lowest that stayed whole."]}, "run_times": ["a search for a fragment's layers with the learned potential PET-MAD (176 atoms): 5,891 s on 16 vCPUs (AMD EPYC).", "anneals by molecular dynamics, and relaxations with a learned potential, and not DFT (128 atoms): 136 s on one shared H100.", "relaxations with a learned potential, and not DFT (128 atoms): 2 s on one shared H100.", "rev-vdW-DF2 relaxation of a slab in our DFT code, 5 runs (128 atoms): 134 to 352 s each on 16 vCPUs (AMD EPYC, Intel Xeon).", "rev-vdW-DF2 single point on a slab in our DFT code, with a search for lower electronic states, 4 runs (128 to 133 atoms): 40 to 1,459 s each on 16 vCPUs (AMD EPYC, Intel Xeon).", "a search for a fragment's poses with the learned potential PET-MAD (101 atoms): 1,307 s on 16 vCPUs (AMD EPYC).", "a search for a step's saddles with the learned potential PET-MAD, 2 runs (101 to 133 atoms): 1,687 to 2,839 s each on 16 vCPUs (AMD EPYC, Intel Xeon).", "a search for a fragment's poses among spectators with the learned potential PET-MAD (133 atoms): 1,209 s on 16 vCPUs (Intel Xeon).", "rev-vdW-DF2 search for a saddle and its ends in our DFT code, with the learned potential PET-MAD choosing the steps (133 atoms): 928 s on 16 vCPUs (Intel Xeon).", "r²SCAN+rVV10 single point on a slab in our DFT code, with a search for lower electronic states, 2 runs (128 to 133 atoms): 188 to 271 s each on 16 vCPUs (AMD EPYC, Intel Xeon).", "optB88-vdW single point on a slab in our DFT code, with a search for lower electronic states, 2 runs (128 to 133 atoms): 106 to 144 s each on 16 vCPUs (Intel Xeon).", "RPBE single point on a slab in our DFT code, with a search for lower electronic states, 2 runs (128 to 133 atoms): 55 to 120 s each on 16 vCPUs (AMD EPYC, Intel Xeon).", "rev-vdW-DF2 force constants of an adsorbate by finite differences in our DFT code (133 atoms): 501 s on 16 vCPUs (AMD EPYC)."]}